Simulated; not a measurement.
{"material": "amorphous B₇₂N₁₆C₁₂ at 2.865 g/cm³", "family": "covalent amorphous films", "design": {"base": "B", "second": "C", "second_percent": 12, "third": "N", "third_percent": 16, "fourth": null, "fourth_percent": 0, "packing": 99}, "nominal_atomic_percent": {"B": 72.0, "C": 12.0, "N": 16.0}, "method": "One cell of this glass, which learned potentials quenched from the melt and DFT then relaxed. One cell's values scatter about the glass's. Springs hindered gas molecules from forming while it was hot, and where there is Si they also hinder any O from bonding to C or H. The density is an input. So fast a quench leaves far more dangling bonds than a real film has, and the composition may really crystallise or unmix. VASP then calculated the cells in r²SCAN+rVV10 at one k-point, without spin. A cell counts as relaxed if no force is over 0.15 eV/Å. A learned potential proposes how the ions follow a strain or a field, and directions in which it slides are pinned. That can leave one cell's modulus a fifth too high. The moduli are Voigt's averages, an upper bound. Neighbours are counted within 0.4 Å of the sum of their covalent radii but not across four-membered rings, and their means are over the atoms other than hydrogen. The mean bond length averages each kind of bond's median, and leaves out bonds to hydrogen. The formation energy is from the elements' crystals and molecules, whose runs had their own cutoff and k-meshes, with no correction. The electrons' responses are plain r²SCAN's. The spectrum is of independent electrons on a finer mesh, with the empty bands raised by HSE06's shift. The index is at 633 nm, from ε∞ in a finite field, with that spectrum's dispersion. A defect's absorption can pull a cell's index below √ε∞.", "check_against_measurements": {"summary": "Against measurements on deposited films, at their measured densities, this method's mean error, and its root-mean-square error in a change, were: Young's modulus 15% high and 31% (9 cases, and 4 with no value); index 31% high and 76% (10 cases, and 7 with no value); dielectric constant κ 4% low and 23% (13 cases, and 1 with no value). Over amorphous materials of all sorts, they were 1% high and 2% for 50 bond lengths, and 1% high and 13% for 53 coordination numbers. The index did no better than predicting no change. No formation energy or thermal conductivity was compared.", "properties": {"Young's modulus": {"bar": "missed, with an error in a change of 31%, against a bar of 22% and 143% for predicting no change", "least_change_taken_as_resolved": "37%"}, "dielectric constant κ": {"bar": "missed, with an error in a change of 23%, against a bar of 15% and 40% for predicting no change", "least_change_taken_as_resolved": "27%"}, "mean bond length": {"bar": "missed, with an error in a change of 2.7% among films, against a bar of 2% and 22% for predicting no change", "least_change_taken_as_resolved": "4%"}, "mean coordination number": {"bar": "missed, with an error in a change of 13% (15% among films), against a bar of 10% and 69% for predicting no change", "least_change_taken_as_resolved": "17%"}}, "failed": {"refractive index": "an error in a change of 76%, against a bar of 3.5% and 18% for predicting no change"}}, "atoms_in_the_cell": {"B": 72, "C": 12, "N": 16}, "density_g_per_cm3": 2.865, "youngs_modulus_gpa": 518.197, "mean_coordination": 5.02, "mean_bond_length_angstrom": 1.68, "formation_energy_ev_per_atom": -0.09, "pressure_gpa": 13.164, "bulk_modulus_gpa": 293.412, "shear_modulus_gpa": 214.904, "failures": [], "structure_from_the_learned_potential": {"cubic_cell_side_angstrom": 8.727, "positions_angstrom": {"B": [[7.487, 0.001, 6.317], [3.944, 6.015, 3.227], [5.485, 1.607, 7.999], [7.031, 0.775, 7.954], [8.227, 6.04, 4.068], [4.238, 0.318, 7.926], [0.08, 3.559, 8.419], [6.424, 4.65, 7.462], [1.794, 8.707, 8.089], [2.823, 3.453, 8.161], [1.577, 8.633, 6.303], [6.179, 5.815, 1.041], [6.444, 1.47, 4.957], [4.659, 4.609, 3.967], [3.883, 5.03, 0.041], [3.832, 6.376, 7.756], [5.43, 4.43, 0.382], [1.557, 0.428, 2.187], [3.318, 4.372, 2.976], [4.269, 1.579, 6.789], [8.327, 7.601, 3.019], [6.764, 2.31, 3.559], [4.875, 2.374, 1.725], [2.691, 6.646, 4.918], [5.717, 6.972, 4.525], [6.292, 4.745, 5.142], [3.738, 7.154, 1.785], [3.225, 0.149, 1.506], [7.495, 0.448, 3.609], [8.423, 6.613, 5.708], [1.526, 5.298, 0.257], [8.31, 1.831, 1.472], [5.704, 8.683, 8.678], [6.343, 7.958, 3.054], [3.252, 3.442, 4.55], [4.362, 6.044, 4.886], [2.142, 7.022, 7.911], [8.587, 4.301, 2.101], [6.84, 7.828, 7.703], [8.52, 2.273, 6.264], [3.636, 1.779, 2.847], [2.898, 3.889, 6.245], [2.2, 5.934, 3.204], [5.779, 8.622, 4.804], [6.276, 7.5, 6.089], [0.666, 1.203, 8.635], [1.816, 5.257, 6.274], [5.44, 5.806, 8.207], [7.822, 5.867, 0.436], [4.169, 8.613, 6.144], [6.974, 6.278, 2.473], [5.12, 7.518, 7.469], [2.949, 6.324, 0.58], [1.147, 5.637, 4.676], [1.784, 2.966, 1.545], [4.451, 4.435, 5.663], [2.444, 0.704, 4.564], [0.069, 8.192, 0.402], [5.322, 6.812, 2.221], [5.753, 2.331, 6.283], [1.797, 4.31, 3.677], [3.467, 5.654, 6.277], [1.735, 1.582, 7.007], [6.538, 3.382, 1.201], [8.576, 6.048, 7.29], [5.339, 8.507, 1.659], [1.284, 6.508, 1.884], [0.453, 2.268, 3.707], [4.036, 3.478, 0.564], [6.316, 4.2, 3.529], [4.745, 1.298, 5.162], [1.42, 3.932, 5.262]], "C": [[7.584, 4.97, 3.119], [5.929, 3.076, 2.596], [6.91, 6.206, 5.21], [3.493, 1.864, 4.341], [0.127, 8.187, 5.682], [7.191, 1.566, 6.4], [2.828, 8.169, 5.388], [5.81, 3.872, 6.286], [3.332, 3.139, 1.966], [5.421, 2.783, 0.243], [0.093, 8.618, 4.234], [2.995, 2.451, 7.048]], "N": [[7.946, 1.716, 2.928], [3.075, 0.308, 0.051], [1.565, 3.812, 0.201], [1.113, 1.636, 1.288], [0.393, 2.868, 5.12], [0.346, 5.522, 1.235], [8.009, 7.137, 8.349], [8.005, 3.246, 1.01], [0.487, 2.306, 7.548], [7.879, 4.768, 7.889], [4.48, 0.954, 2.002], [8.0, 0.791, 0.362], [1.201, 0.791, 3.728], [0.975, 3.452, 2.789], [1.284, 5.859, 7.543], [0.636, 7.902, 1.815]]}}, "structure_relaxed_by_dft": {"cubic_cell_side_angstrom": 8.727, "positions_angstrom": {"B": [[7.511, 0.009, 6.346], [3.958, 5.988, 3.212], [5.488, 1.598, 8.004], [7.022, 0.768, 7.953], [8.216, 6.05, 4.052], [4.214, 0.292, 7.92], [0.093, 3.545, 8.397], [6.461, 4.64, 7.402], [1.759, 8.691, 8.083], [2.791, 3.416, 8.157], [1.556, 8.666, 6.277], [6.175, 5.801, 1.055], [6.46, 1.398, 4.909], [4.658, 4.62, 3.978], [3.915, 5.097, 0.103], [3.804, 6.404, 7.751], [5.471, 4.437, 0.304], [1.541, 0.401, 2.19], [3.311, 4.364, 2.971], [4.284, 1.567, 6.761], [8.269, 7.622, 2.97], [6.765, 2.233, 3.491], [4.852, 2.402, 1.713], [2.661, 6.628, 4.962], [5.694, 6.986, 4.528], [6.275, 4.789, 5.126], [3.759, 7.109, 1.749], [3.217, 0.189, 1.456], [7.461, 0.43, 3.615], [8.431, 6.616, 5.714], [1.505, 5.299, 0.267], [8.32, 1.819, 1.442], [5.674, 8.678, 8.688], [6.302, 7.955, 3.056], [3.228, 3.431, 4.565], [4.351, 6.049, 4.889], [2.091, 7.067, 7.884], [8.594, 4.268, 2.106], [6.833, 7.822, 7.686], [8.499, 2.276, 6.237], [3.645, 1.805, 2.866], [2.904, 3.91, 6.243], [2.215, 5.947, 3.203], [5.719, 8.617, 4.768], [6.247, 7.535, 6.071], [0.655, 1.207, 8.591], [1.801, 5.263, 6.278], [5.442, 5.885, 8.208], [7.813, 5.876, 0.439], [4.163, 8.594, 6.099], [6.991, 6.273, 2.525], [5.127, 7.501, 7.467], [2.916, 6.35, 0.559], [1.144, 5.64, 4.664], [1.788, 2.949, 1.53], [4.459, 4.436, 5.654], [2.399, 0.696, 4.606], [0.103, 8.194, 0.355], [5.327, 6.787, 2.259], [5.763, 2.302, 6.244], [1.795, 4.306, 3.665], [3.468, 5.632, 6.308], [1.719, 1.573, 6.912], [6.56, 3.383, 1.197], [8.569, 6.06, 7.266], [5.267, 8.462, 1.647], [1.266, 6.515, 1.892], [0.446, 2.254, 3.692], [4.029, 3.522, 0.534], [6.268, 4.237, 3.48], [4.737, 1.267, 5.116], [1.394, 3.937, 5.261]], "C": [[7.595, 4.909, 3.18], [5.936, 3.082, 2.575], [6.896, 6.227, 5.2], [3.45, 1.863, 4.343], [0.117, 8.165, 5.667], [7.194, 1.556, 6.342], [2.824, 8.145, 5.374], [5.856, 3.846, 6.231], [3.333, 3.149, 1.954], [5.424, 2.813, 0.218], [0.062, 8.595, 4.215], [3.001, 2.439, 7.044]], "N": [[7.943, 1.688, 2.888], [3.051, 0.335, 0.035], [1.559, 3.81, 0.19], [1.133, 1.614, 1.268], [0.368, 2.869, 5.088], [0.34, 5.515, 1.249], [8.017, 7.131, 8.328], [8.012, 3.239, 0.992], [0.469, 2.308, 7.517], [7.876, 4.764, 7.879], [4.457, 0.969, 2.007], [7.998, 0.784, 0.355], [1.186, 0.761, 3.713], [0.985, 3.435, 2.779], [1.268, 5.866, 7.554], [0.615, 7.894, 1.797]]}}, "run_times": ["melt and quenches on learned NEPs in LAMMPS, and an anneal on PET-MAD-S 1.6, 6 runs (100 atoms): 4,735 to 6,529 s each on 4 vCPUs (AMD EPYC).", "r²SCAN+rVV10 relaxation in VASP, 6 runs (100 atoms): 410 to 788 s each on 16 vCPUs (AMD EPYC, Intel Xeon).", "r²SCAN response to a field in VASP, 3 runs (100 atoms): 502 to 884 s each on 16 vCPUs (AMD EPYC, Intel Xeon).", "r²SCAN+rVV10 force constants in VASP, 3 runs (100 atoms): 378 to 460 s each on 16 vCPUs (AMD EPYC, Intel Xeon).", "r²SCAN+rVV10 elastic constants in VASP, 6 runs (100 atoms): 455 to 1,222 s each on 16 vCPUs (AMD EPYC, Intel Xeon).", "HSE06 levels in VASP, 4 runs (100 atoms): 39 to 64 s each on 16 vCPUs (AMD EPYC, Intel Xeon).", "r²SCAN optical spectrum in VASP, 4 runs (100 atoms): 203 to 248 s each on 16 vCPUs (AMD EPYC, Intel Xeon).", "r²SCAN response to a field in VASP, with no result: 2,645 s on 16 vCPUs (AMD EPYC)."]}